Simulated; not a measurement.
{"formula": "GaAl3N4", "space_group": "Pmn2_1", "property": "point defect", "of": {"defect": "Si on Ga's site"}, "method": {"name": "HSE06 supercell at one k-point, with the atoms held where r²SCAN left them after a search in PBEsol, and corrected for its size", "program": "VASP 6.6.1, with our DFT code for the band gap and the permittivities, and pydefect 0.10.1 for the correction", "known_error": "Twenty donors' levels were 0.13 eV from measured ones on average, but the eight deeper than 0.1 eV were 0.3 off and the worst 1.2."}, "notes": ["Charges from +1 to −1 were calculated, in a supercell of 64 atoms whose images lie 9.7 Å apart. There, at one mean-value k-point, away from Γ, VASP relaxed eight defect structures with PBEsol, and then, with r²SCAN, the best at each charge that the defect held. A relaxation stops, often at its first step in the second functional, once it is predicted to gain under 4 meV more in the first or 8 meV in the second, and that gain is counted. One that runs out of steps may have up to 50 meV left. The size correction (after Kumagai and Oba) uses a static permittivity of 8.1 to 9.4 by axis.", "Only the nearest neighbours are listed, so longer bonds may be left out.", "The remaining notes are on the crystal's structure and ground state.", "The gap in r²SCAN is typically 20 to 30% too narrow, by our tests."], "caution": "Some of these results are doubtful; see the notes after them.", "values": {"host_band_gap_eV": 4.96, "stable_charges": [1, 0], "transition_levels": [{"charges": "+1/0", "above_valence_band_eV": 4.91, "below_conduction_band_eV": 0.06, "kind": "shallow donor"}]}, "structure": {"cell": {"a": 6.248, "b": 5.41, "c": 5.039}, "sites": [["Ga", "2a", 0, 0.1661, 0], ["Al", "2a", 0, 0.8314, 0.4996], ["Al", "4b", 0.2499, 0.3339, 0.4995], ["N", "2a", 0, 0.1651, 0.3899], ["N", "2a", 0, 0.8248, 0.876], ["N", "4b", 0.2444, 0.6631, 0.3758]], "relaxed_in": "r²SCAN", "starting_structure": "a calculated one from the Alexandria database"}, "ground_state": {"method": "r²SCAN", "program": "our DFT code", "energy_above_hull_meV_per_atom": 2, "magnetic_order": "none"}, "notes_on_the_results": {"notes": ["VASP then ran HSE06 on two of the defect's structures and on the perfect cell, with the atoms held. Those are the states that were stable in r²SCAN or might become so, and the hybrid hasn't tested any other charge. The valence-band top is the perfect cell's highest level, moved by r²SCAN's step from its k-point to the true top, and the gap of 5.0 eV is HSE06's by our DFT code.", "As the Fermi level rises through the gap, the defect's charge goes from +1 to 0. (+1/0) is shallow: no deeper state of its electron was found, and a hydrogen-like model with a calculated band mass of 0.3 free-electron masses binds it by roughly 0.056 eV. No negative state was found to be stable in the gap.", "Counting from the valence-band top, the study from r²SCAN's energies, in the same gap, has (+1/0) shallow, about 0.056 eV from the conduction-band bottom by a hydrogen-like model.", "At a charge of +1, it has 4 N at 1.78 Å, where Ga had 4 N at 1.95 Å.", "In HSE06 some of the charge is in a band at a charge of 0, so that state is left out.", "These further numbers aren't settled. A state at a charge of 0 isn't counted, since some of the charge is in a band. If it is counted, then by HSE06's own states, at +1 and 0, (+1/0) lies 0.56 eV inside the conduction band. The energy of so spread an electron depends on the cell. At its one k-point, the perfect crystal's lowest empty level lies 1.09 eV above the conduction-band bottom, and the electron gains up to 0.19 eV by exchange with itself.", "A shallow level's depth isn't the hybrid's own, since the model takes its mass and permittivity from the study in r²SCAN. HSE06 often makes so wide a gap too narrow, by a few tenths of an eV or, in the widest, by over 2 eV, so levels may lie further from one edge or both than is given, and one just inside the true gap may be missed."]}, "run_times": {"this_property": ["Our DFT code, r²SCAN single point (16 atoms, 54 k-points): 5 s on 4 vCPUs (AMD EPYC).", "Our DFT code, HSE06 single point (16 atoms, 36 k-points): 19 s on 16 vCPUs (AMD EPYC).", "Our DFT code, r²SCAN single point with band energies (16 atoms, 108 k-points, bands at 4 k-points): 7 s on 4 vCPUs (AMD EPYC).", "Our DFT code, r²SCAN DFPT Γ-point phonons, permittivity and Born charges with their ground state (16 atoms, 54 k-points, further k-points of its own for the field's response): 25 s on 16 vCPUs (AMD EPYC).", "pydefect, finite-size charge corrections, 11 runs: 2 to 3 s each on 4 vCPUs (AMD EPYC), summing to 27 s.", "Its runs, timed or not, include those on the perfect crystal, and the semilocal search for the defect's structures."]}}